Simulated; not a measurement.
{"formula": "Sr3SnAs4", "space_group": "Pnma", "property": "doping limits", "method": {"name": "r²SCAN+rVV10 supercells of the charged native defects, at one k-point, corrected for their size, and set against HSE06's band edges", "program": "VASP 6.6.1, with our DFT code for the band edges and the permittivity, and pydefect 0.10.1 for the correction", "known_error": "Where two crystals' limits differed by 0.75 eV or more, the one with the lower value had reached the higher measured carrier density in 26 of 26 p-type pairs, mostly against three oxides, and 36 of 47 n-type ones, and in wide gaps the limits can be too hopeful by 0.7 eV or more."}, "notes": ["The limits are from vacancies of Sr, Sn and As; the vacancy of a whole As₂ group; interstitial Sr, Sn and As; the antisites Sr on Sn, Sr on As, Sn on Sr, Sn on As, As on Sr and As on Sn. Net charges are in brackets, with any spin. The elements' usual charges are no guide here, so each is taken with its electrons paired at growing charges of both signs, up to one that is too great for it, and beyond 4 only as far as its ions' full charges lead. One that involves only Sr keeps its usual charge, though. Unpaired electrons are tried where one of those states has a level for them. A listed state needn't be the defect's stable one anywhere in the gap, and at a high charge may include carriers that the host traps beside it. A defect that rebuilds its bonds in a way that wasn't calculated may cost less, which would make a limit too hopeful. No group was calculated as an interstitial. The supercell has 64 atoms, and its images lie 13.1 Å apart. There, at one mean-value k-point, away from Γ, VASP relaxed 235 defect structures with PBEsol, and then, with r²SCAN+rVV10, each defect's best at each charge that it held. A relaxation stops, often at its first step in the second functional, once it is predicted to gain under 4 meV more in the first or 8 meV in the second, and that gain is counted. One that runs out of steps may have up to 50 meV left. The size correction (after Kumagai and Oba) uses a static permittivity of 19 to 29 by axis.", "A limit is the Fermi level at which the first of these native defects costs nothing, and says nothing of whether a dopant dissolves or is shallow."], "caution": "The crystal's structure or ground state is in some doubt; see the notes after the results.", "structure": {"cell": {"a": 8.546, "b": 10.811, "c": 9.982}, "sites": [["Sr", "4c", 0.156, 0.25, 0.0903], ["Sr", "8d", 0.0514, 0.5536, 0.3102], ["Sn", "4c", 0.265, 0.25, 0.5425], ["As", "4c", 0.0205, 0.25, 0.3897], ["As", "4c", 0.1849, 0.25, 0.7879], ["As", "8d", 0.1304, 0.5327, 0.9603]], "relaxed_in": "r²SCAN+rVV10", "starting_structure": "a calculated one from the Alexandria database"}, "values": {"host_band_gap_eV": 1.15, "p_type_limit_above_valence_band_eV": null, "n_type_limit_below_conduction_band_eV": 0.13, "growth_for_these_limits": "the only one that competing phases leave"}, "ground_state": {"method": "r²SCAN+rVV10", "program": "our DFT code", "energy_above_hull_meV_per_atom": 83, "magnetic_order": "none"}, "notes_on_the_results": {"notes": ["Aligned by the mean electrostatic potential, HSE06's valence-band top lies 0.16 eV below r²SCAN+rVV10's, and its conduction-band bottom 0.10 eV above r²SCAN+rVV10's, whose gap is 0.89 eV with the supercell's settings. These values leave out spin–orbit coupling, which hardly changes the ground state's gap. The chemical potentials are bounded by the crystal's competing phases, calculated in our DFT code with r²SCAN+rVV10 at 0 K. Any lower form of its own formula is ignored. These energies put the crystal 83 meV per atom above its competing phases of other formulas, so it is taken as level with them, which narrows the chemical potentials' range or fixes them. No growth is in equilibrium with so unstable a crystal. Its own atoms' chemical potentials are on average 0.08 eV higher than those that are used, and one element's may be many times that, which could shift a limit either way.", "p-type limit: not settled, since the whole cell rearranged around one form of Sn on As (7+), which might pin first. The structures that did settle put it at −0.03 eV or more, counted from the valence-band top into the gap. Only with the Fermi level at that value would As on Sn (+) cost nothing. This is with chemical potentials, counted from the elements at 0 K, of −2.50 eV for Sr, −0.41 eV for Sn and −0.16 eV for As, in equilibrium with solid Sr₃As₄ from the Materials Project, solid SrAs₃ from the Materials Project and solid Sr₅Sn₂As₆ from the Materials Project.", "In that growth, with the Fermi level at the valence-band top, the formation energies, in the order in which the donors would pin it, are 0.03 eV for As on Sn (+), 0.34 eV for the Sn vacancy (2+), 0.33 eV for the As vacancy (+), 1.34 eV for the As vacancy (3+), 1.48 eV for interstitial As (3+), 2.02 eV for the Sn vacancy (4+), 2.16 eV for the As₂ vacancy (4+), 2.90 eV for Sr on Sn (5+, spin 1/2), 2.92 eV for Sn on As (5+), 1.25 eV for interstitial As (2+, spin 1/2), 2.56 eV for Sn on As (4+, spin 1/2), 2.63 eV for Sr on Sn (4+, spin 1), 1.98 eV for Sr on Sn (3+, spin 1/2), 2.66 eV for interstitial Sn (4+), 2.03 eV for the As₂ vacancy (3+, spin 1/2), 2.06 eV for Sn on As (3+), 0.72 eV for As on Sr (+), 5.12 eV for Sn on As (7+), 2.21 eV for Sr on As (3+), 1.51 eV for Sn on Sr (2+), 2.32 eV for As on Sr (3+), 2.32 eV for interstitial Sn (3+, spin 1/2), 1.59 eV for interstitial Sn (2+), 0.80 eV for interstitial As (+), 1.60 eV for the As₂ vacancy (2+), 1.66 eV for Sr on Sn (2+), 1.79 eV for Sn on As (2+, spin 1/2), 1.83 eV for As on Sr (2+, spin 1/2), 5.05 eV for Sr on As (5+), 1.02 eV for the Sn vacancy (+, spin 1/2), 1.03 eV for Sn on Sr (+, spin 1/2), 2.16 eV for interstitial Sr (2+), 4.67 eV for Sr on As (4+, spin 1/2), 1.22 eV for Sn on As (+), 2.45 eV for Sr on As (2+, spin 1/2), 1.82 eV for the As₂ vacancy (+, spin 1/2) and 2.30 eV for Sr on As (+). Where a defect costs more at a greater charge, by these energies it never takes that charge with the Fermi level in the gap. For a lower form of Sr on As (5+) there is only a rough estimate from PBEsol, by which it would pin the Fermi level later. As on Sn (+) has 4 As at 2.39 to 2.58 Å, where Sn had 4 As at 2.54 to 2.64 Å.", "n-type limit: 0.13 eV, counted from the conduction-band bottom into the gap. With the Fermi level there, the Sn vacancy (2−) costs nothing. By HSE06's edges that is too near the edge to tell whether n-type doping is hindered. This is in the same growth.", "In that growth, with the Fermi level at the conduction-band bottom, the formation energies, in the order in which the acceptors would pin it, are −0.25 eV for the Sn vacancy (2−), −0.20 eV for the Sr vacancy (2−), −0.16 eV for As on Sr (3−), 0.04 eV for the Sn vacancy (4−), 0.10 eV for As on Sn (3−), 0.18 eV for As on Sr (4−, spin 1/2), 0.08 eV for the As vacancy (−), 0.41 eV for As on Sr (5−), 0.32 eV for the As vacancy (3−), 0.23 eV for As on Sr (2−, spin 1/2), 0.41 eV for the Sn vacancy (3−, spin 1/2), 0.37 eV for As on Sn (2−, spin 1/2), 0.80 eV for interstitial As (3−), 1.17 eV for Sn on Sr (4−), 0.60 eV for Sn on Sr (2−), 0.61 eV for interstitial As (2−, spin 1/2), 0.35 eV for the Sn vacancy (−, spin 1/2), 0.44 eV for As on Sn (−), 0.98 eV for Sr on Sn (2−), 0.53 eV for interstitial As (−), 0.59 eV for Sn on As (−), 0.63 eV for As on Sr (−), 2.60 eV for interstitial Sn (4−), 1.51 eV for interstitial Sn (2−), 1.97 eV for Sr on Sn (−, spin 1/2) and 2.06 eV for interstitial Sn (−, spin 1/2). Where a defect costs more at a greater charge, by these energies it never takes that charge with the Fermi level in the gap. For a lower form of interstitial Sn (4−), Sr on As (−) and Sr on As (3−) there is only a rough estimate from PBEsol, by which each would pin the Fermi level later. Around the Sn vacancy (2−), one As atom nearby moves 1.9 Å towards the site, and then has 2 As at 2.48 to 2.52 Å.", "The Sn vacancy (3+), the As vacancy (2+), the As₂ vacancy (6+), the As₂ vacancy (5+), Sn on Sr (4+), Sn on Sr (3+), Sn on As (6+), As on Sn (3+) and As on Sn (2+) are left out, since each doesn't hold that charge here, and takes electrons from the valence band or from distant atoms. The As vacancy (2−), the As₂ vacancy (2−), the As₂ vacancy (−), interstitial Sn (3−), Sr on Sn (4−), Sr on Sn (3−), Sn on Sr (−), Sn on Sr (3−), Sn on As (3−), Sn on As (2−), As on Sn (5−) and As on Sn (4−) are left out, since each doesn't hold that charge here, and gives electrons to the conduction band or to distant atoms. Whether a defect holds a charge was tested only in PBEsol or r²SCAN, so a state that is left out might be held with the Fermi level between r²SCAN's band edge and HSE06's. A hole or an electron in a wide orbital that is made of a band's own states is taken to move with that band's edge from r²SCAN to HSE06. The formation energies above include that change, which is 0.32 eV for the Sn vacancy (4+), 0.10 eV for the Sn vacancy (+, spin 1/2), 0.32 eV for the As vacancy (3+), 0.16 eV for the As₂ vacancy (3+, spin 1/2), 0.16 eV for the As₂ vacancy (+, spin 1/2), 0.16 eV for interstitial Sn (3+, spin 1/2), 0.16 eV for interstitial As (2+, spin 1/2), 0.16 eV for Sr on Sn (4+, spin 1), 0.16 eV for Sr on As (2+, spin 1/2), 0.32 eV for Sn on Sr (2+), 0.16 eV for Sn on Sr (+, spin 1/2), 0.32 eV for Sn on As (3+), 0.63 eV for Sn on As (7+), 0.16 eV for Sn on As (2+, spin 1/2), 0.32 eV for As on Sr (3+), 0.16 eV for As on Sr (2+, spin 1/2), 0.10 eV for the Sn vacancy (−, spin 1/2), 0.21 eV for the As vacancy (3−), 0.21 eV for interstitial Sn (4−), 0.21 eV for interstitial As (3−), 0.10 eV for interstitial As (2−, spin 1/2), 0.16 eV for Sr on Sn (−, spin 1/2), 0.21 eV for Sn on Sr (4−), 0.21 eV for As on Sr (5−), 0.10 eV for As on Sr (4−, spin 1/2), 0.21 eV for As on Sn (−) and 0.10 eV for As on Sn (2−, spin 1/2).", "The remaining notes are on the crystal's structure and ground state.", "At its size, the gap in r²SCAN+rVV10 is typically 20 to 40% too narrow, by our tests, and can be under half the real one."]}, "run_times": {"this_property": ["Our DFT code, r²SCAN single point, 2 runs (32 atoms): 9 s (54 k-points) and 12 s (3×3×3 k-mesh) on 16 vCPUs (AMD EPYC).", "Our DFT code, r²SCAN single point with band energies, 4 runs (32 atoms, 36 k-points): from 17 s (bands at 4 k-points) to 43 s (bands at 22 k-points) on 16 vCPUs, summing to 2.0 min.", "Our DFT code, HSE06 single point with band energies (32 atoms, 8 k-points, bands at 5 k-points): 3.9 min on 32 vCPUs (AMD EPYC).", "Our DFT code, r²SCAN DFPT Γ-point phonons, permittivity and Born charges with their ground state (32 atoms, 36 k-points, 288-point k-mesh for the density and further k-points of its own for the field's response): 19 min on 32 vCPUs (Intel Xeon).", "pydefect, finite-size charge corrections, 299 runs: 1 to 3 s each on 4 vCPUs, summing to 10 min.", "Its runs, timed or not, include those on the perfect crystal, and any on an element, but not those behind its hull of competing phases."]}}